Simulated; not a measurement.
{"material": "amorphous Hf₄₇Zr₄₀Ti₁₃ oxide", "nominal_atomic_percent": {"Hf": 15.67, "O": 66.67, "Ti": 4.33, "Zr": 13.33}, "how_its_cells_were_made": "The learned potential PET-MAD-S 1.6 cooled 6 melts of about 100 atoms (starting temperature 3800 to 4400 K) at 84 to 97 K/ps, with its pressure corrected to DFT's, to 45% of their starting temperature, and then to 300 K in a few ps. VASP, in r²SCAN+rVV10 without spin, then relaxed each glass's atoms and volume at 0 K. Springs kept the hot anions from pairing. So fast a quench leaves more disorder than a real glass has, and the composition may really crystallise or unmix.", "cell": "Number 6 of 6. One cell's values scatter about the glass's.", "atoms_in_the_cell": {"Hf": 16, "O": 68, "Ti": 4, "Zr": 14}, "structure": {"method": "A learned potential's quench, last relaxed in r²SCAN+rVV10 by our DFT code.", "cubic_cell_side_angstrom": 10.742, "positions_angstrom": {"Hf": [[1.8, 6.19, 3.93], [6.43, 1.58, 9.48], [2.07, 3.5, 8.76], [10.29, 9.82, 8.2], [9.39, 5.87, 2.41], [6.59, 10.05, 7.28], [2.06, 9.44, 6.27], [3.1, 5.58, 0.39], [5.76, 5.81, 2.67], [10.17, 6.82, 6.47], [1.33, 8.61, 0.31], [8.83, 8.8, 1.25], [4.46, 2.68, 1.59], [2.39, 1.25, 4.18], [5.44, 8.47, 10.62], [7.67, 8.53, 4.39]], "O": [[6.61, 2.38, 0.72], [8.6, 6.75, 5.26], [1.5, 6.69, 10.36], [3.89, 8.61, 6.32], [8.4, 9.04, 7.9], [3.41, 8.83, 10.3], [8.13, 2.99, 9.4], [2.02, 8.18, 4.57], [0.83, 2.87, 7.13], [5.82, 6.23, 9.75], [3.77, 3.49, 7.18], [4.6, 7.04, 1.36], [0.9, 10.49, 4.64], [3.22, 10.4, 3.43], [5.35, 0.43, 6.02], [5.62, 8.14, 3.85], [5.43, 1.36, 2.88], [1.01, 5.84, 5.85], [4.06, 2.21, 5.0], [7.61, 10.5, 5.39], [7.0, 5.63, 7.51], [0.48, 2.16, 4.1], [6.27, 3.33, 5.76], [2.67, 2.34, 2.47], [9.8, 6.95, 8.43], [7.49, 8.11, 10.7], [4.25, 1.38, 0.12], [5.0, 4.0, 3.22], [2.3, 3.69, 0.14], [5.16, 9.61, 1.58], [4.43, 5.88, 6.47], [2.07, 8.07, 2.1], [3.18, 5.23, 9.08], [9.05, 2.67, 5.83], [2.07, 5.28, 2.11], [1.69, 9.75, 8.28], [7.54, 9.67, 2.65], [7.46, 4.99, 1.87], [5.63, 3.46, 9.17], [7.6, 0.97, 7.95], [0.03, 9.62, 1.83], [2.27, 4.17, 4.59], [5.92, 8.57, 8.62], [1.62, 10.69, 0.18], [9.58, 4.82, 6.73], [4.93, 4.56, 0.84], [10.72, 7.14, 3.54], [0.13, 4.0, 9.15], [4.96, 0.56, 8.33], [10.31, 0.96, 9.27], [10.5, 4.62, 3.6], [8.0, 7.33, 2.69], [2.71, 1.66, 8.56], [6.55, 8.2, 6.15], [10.01, 0.54, 6.8], [2.62, 0.63, 6.21], [6.33, 10.52, 10.4], [10.24, 4.59, 1.05], [10.05, 7.15, 0.98], [0.2, 8.65, 6.58], [10.28, 9.2, 10.17], [8.69, 0.11, 0.73], [10.72, 1.95, 1.27], [6.3, 5.71, 4.63], [3.87, 6.4, 4.0], [8.06, 1.46, 3.55], [9.56, 9.36, 4.19], [8.35, 5.67, 10.02]], "Ti": [[0.55, 8.95, 3.52], [4.99, 7.43, 5.56], [10.46, 0.49, 0.34], [4.0, 1.57, 6.93]], "Zr": [[0.27, 3.8, 5.51], [7.63, 7.26, 8.79], [10.39, 5.7, 10.06], [5.01, 5.09, 8.24], [4.26, 4.29, 5.09], [6.37, 1.56, 4.68], [7.7, 4.8, 5.87], [3.21, 0.11, 9.72], [7.0, 4.34, 10.66], [9.5, 2.35, 7.98], [6.75, 0.39, 1.62], [9.57, 0.7, 4.82], [3.92, 8.68, 2.82], [0.9, 3.45, 2.15]]}}, "density": {"method": "The volume that VASP's r²SCAN+rVV10 gave after the learned potential's quench.", "known_error": "It was 4% from the measured density (root mean square) in 45 oxide glasses and dense films.", "g_per_cm3": 7.25}, "thermal_conductivity": {"method": "Calculated by the harmonic theory of Allen and Feldman, in r²SCAN+rVV10 without spin, by our plane-wave PAW DFT code. That relaxed the cell's atoms again at its volume, to 0.003 eV/Å, and found its force constants by perturbation theory, at 500 eV and Γ. They were interpolated to 4×4×4 wavevectors, with the long-ranged forces of the Born charges. A mode's diffusivity sums its couplings to the others by the heat flux, and we gave that sum's delta function a Gaussian's standard deviation of 1.1 meV, which is four spacings of the lower half of the modes. The modes have Bose–Einstein statistics, and the structure is frozen at every temperature. Anharmonicity, the long free paths of sound waves, any electrons' heat and a film's interfaces are left out.", "known_error": "It usually reads low, and it failed its check on films. For about 55 bulk oxide glasses at room temperature, it gave a median 0.8 of the measured value, and 0.65 to 1.1 for eight in ten. About a quarter of those were measured as diffusivities, which we multiplied by our own heat capacities. For 19 oxide and nitride films the median was 0.8 too, but that range was 0.5 to 1.6, and it predicted the changes between one laboratory's films no better than assuming none. In–Zn and In–Ga–Zn oxides read 0.45 to 0.75, and no oxide of Hf or Zr could be checked. Other temperatures are nearly unchecked, and the cold values can be much lower still, as Si₃N₄'s was at 100 K.", "at_300_k_w_per_m_k": 0.925, "along_x_y_and_z_at_300_k_w_per_m_k": [0.934, 0.932, 0.908], "by_temperature_w_per_m_k": {"100 K": 0.43, "150 K": 0.615, "200 K": 0.754, "250 K": 0.854, "300 K": 0.925, "400 K": 1.01, "500 K": 1.06, "600 K": 1.09}}, "dielectric_response": {"method": "Perturbation theory in r²SCAN+rVV10 by our DFT code, on a shifted 2×2×2 mesh, with the ions' part from the harmonic modes at Γ. One soft mode can dominate that part in a cell.", "known_error": "These weren't themselves checked against measurements. In 356 oxide cells both constants were a median 2% above those of a method in VASP, whose static constant erred by about 25% against measured oxides. That one was 1.6 to 1.8 times too high for five of nine films with much La or Zr, and only 0.4 to 0.6 of the four highest measured constants, those of Nb₂O₅, SrTa₂O₆, LaLuO₃ and a bismuth borate.", "electronic_dielectric_constant": 4.72, "static_dielectric_constant": 27.3, "mean_born_charges_e": {"Hf": 5.1, "O": -2.57, "Ti": 4.86, "Zr": 5.26}}, "run_times": ["r²SCAN+rVV10 relaxation, perturbation theory with a field and Allen–Feldman sums in our DFT code (102 atoms): 769 s on 16 vCPUs (AMD EPYC)."]}